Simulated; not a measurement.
{"material": "amorphous SiO₂/largely crystalline HfO₂ with an oxide layer of 50% Na and 50% Ti", "family": "dipole layers between amorphous silica and largely crystalline hafnia", "design": {"dopant": "Ti", "codopant": "Na", "share": 50}, "added_cations_1e14_per_cm2": {"Na": 3.63, "Ti": 3.63}, "method": "Learned potentials made this structure. NEP89 quenched the two films, and PET-MAD relaxed them, and then, with every mass set to 25 u, melted the middle of the stack at 5000 K, held it at 3200 K for 4.5 ps, cooled it to 1400 K in 9 ps and then to 100 K, and relaxed it. r²SCAN at 500 eV (PAW, Γ point, dipole correction) then relaxed it for up to 12 steps, towards 0.12 eV/Å. Atoms tagged 0 stayed where the potentials put them, and those tagged 2 moved as one body. The undoped stacks' and crystalline oxides' values were calculated beforehand in the DFT code, with the same PAW files. A threshold shift is the vacuum step of a blank, which is the same stack with a layer of HfO₂, less this stack's.", "check_against_measurements": "This method missed its check: for six elements, differences between mean shifts were 0.32 V off, where 0.25 was allowed and predicting no change gives 0.44. That supports a large change's direction, and not its size. The other quantities are unchecked. No measured shift was compared for Na. Measured with Ti alone, in other stacks: about +0.25 V for 1 nm of its oxide (Maeng et al., Applied Physics Letters 96, 082905, 2010).", "limits": "There is no silicon channel, gate metal or fixed charge, and the layer was put at the interface by hand. The potentials have no explicit long-range electrostatics. PET-MAD's energies favour large dipoles more than r²SCAN's do, so it probably exaggerates differences between layers. The slab's free faces can set its gap. The melt's height is fixed by an assumed volume for each oxide, which the added thickness mostly repeats.", "note": "This is one small glass. Its step scatters from glass to glass by 0.6 to 1.2 V, depending on the layer, so only the mean of many is a prediction. A state's shares are as the DFT code divides it among the atoms, and another division would give other shares.", "zero_of_the_shifts": "The blank only adds HfO₂ to HfO₂, which should shift nothing, yet its vacuum step lies 0.26 ± 0.05 V from that of the stack with no layer, for an unknown cause. So the zero of these shifts is unsure by about that much, and those from the blank were mostly more negative than the measured ones.", "threshold_shift_of_all_cells_V": {"mean": -0.97, "standard_error": 0.075, "cells": 127, "mean_from_the_stack_with_no_layer": -0.704}, "r2SCAN": {"vacuum_step_hafnia_less_silica_eV": -0.663, "slab_gap_eV": 3.801, "highest_filled_state_shares": {"O": 0.96, "Si": 0.0, "Hf": 0.04, "Ti": 0.0, "Na": 0.0}, "lowest_empty_state_shares": {"O": 0.19, "Si": 0.02, "Hf": 0.02, "Ti": 0.77, "Na": 0.0}, "threshold_shift_V": -0.566, "largest_force_left_eV_per_angstrom": 0.106, "dopants": {"Na": {"effective_coordination_number": 4.23, "oxygen_bond_angstrom": 2.361, "share_of_its_oxygens_on_Si": 0.5, "share_of_its_oxygens_on_Hf": 0.5}, "Ti": {"effective_coordination_number": 4.14, "oxygen_bond_angstrom": 1.854, "share_of_its_oxygens_on_Si": 0.29, "share_of_its_oxygens_on_Hf": 0.65}}, "Si_O_Si_bridges": 44, "oxygens_on_one_Si": 8, "O_O_bonds": 0}, "structure_from_the_learned_potentials": {"cell_angstrom": [10.5, 10.5, 29.0], "elements": "O Si O O Si Si O O O O O Si O Si O Si O O Si O O O O Si Si O Si O Si O Si O O O Si Si O O Si O O O Si O Si O Si Si Si O O O Si Si O O O Si O O O O O O O Si O O O O O O O O O Hf Hf O O O O O O O O Hf O O O O O O O Hf O O O O O O Hf Hf O O O O Hf O Hf Hf O O O Hf Hf O O O O Hf O O O Hf O Hf O O O Hf Hf Hf O Hf O Hf O Hf Hf Hf Hf O O Hf O O O Ti Na Na O Na Na Ti Ti O O O O O Ti O", "tags": "100000110010011000101101101111001010101110010001001100001110001000001010212211122222122112221212211112211111122111121221112122222222221111221111111111111111111111", "positions_angstrom": [[8.366, 9.378, 9.845], [5.124, 1.172, 6.454], [5.323, 3.706, 8.792], [8.865, 1.651, 6.157], [7.66, 2.62, 6.676], [10.136, 1.412, 7.127], [7.621, 1.68, 12.605], [3.597, 0.334, 10.889], [8.237, 4.099, 6.424], [4.528, 6.225, 8.798], [10.016, 9.076, 11.984], [8.641, 9.618, 8.284], [7.549, 8.554, 5.433], [3.614, 1.03, 12.384], [3.107, 2.581, 12.214], [0.167, 6.698, 8.818], [8.772, 8.165, 7.582], [3.753, 8.69, 9.259], [2.838, 9.997, 9.686], [9.89, 0.076, 8.006], [9.896, 3.747, 11.016], [5.214, 1.221, 12.713], [0.75, 8.021, 8.022], [9.645, 7.535, 11.673], [0.321, 10.399, 11.398], [2.434, 0.303, 8.318], [7.269, 8.655, 10.788], [8.006, 7.527, 11.697], [2.434, 3.564, 11.117], [3.439, 4.423, 10.245], [5.025, 7.752, 8.843], [9.002, 6.321, 5.614], [6.248, 1.612, 10.402], [10.246, 2.674, 8.156], [9.082, 0.362, 16.328], [6.013, 2.256, 8.989], [0.777, 0.69, 12.715], [3.163, 4.462, 7.395], [10.448, 2.573, 9.889], [1.611, 4.635, 12.01], [6.638, 9.79, 11.717], [3.552, 1.296, 6.074], [1.809, 5.321, 7.093], [3.054, 0.336, 13.714], [9.44, 5.14, 6.642], [1.423, 5.681, 8.646], [2.34, 0.419, 6.708], [0.021, 4.662, 12.33], [8.935, 7.883, 5.974], [7.305, 10.165, 7.56], [1.424, 9.686, 10.43], [5.738, 4.226, 12.853], [4.047, 4.688, 8.787], [1.264, 8.144, 6.473], [5.156, 1.198, 8.092], [0.493, 4.634, 6.372], [6.158, 7.876, 9.963], [6.515, 0.885, 11.795], [10.038, 1.1, 10.512], [9.471, 5.82, 8.12], [0.996, 1.225, 6.303], [10.416, 8.448, 5.569], [10.053, 6.23, 12.535], [2.024, 6.709, 6.226], [6.22, 2.295, 5.964], [6.49, 9.203, 6.512], [7.465, 2.416, 8.28], [5.609, 8.139, 7.367], [10.258, 7.155, 10.251], [2.268, 9.375, 6.186], [1.553, 2.703, 10.074], [5.518, 10.246, 5.777], [4.381, 4.981, 23.517], [8.042, 5.375, 19.829], [6.866, 10.23, 21.75], [8.341, 3.23, 23.137], [1.478, 5.053, 18.103], [5.832, 7.701, 15.083], [0.191, 3.419, 17.576], [1.616, 3.227, 21.751], [4.384, 8.479, 23.514], [6.863, 3.231, 21.754], [9.588, 3.239, 21.549], [4.384, 1.48, 23.514], [0.584, 5.937, 16.423], [5.751, 4.981, 22.044], [4.341, 10.232, 21.557], [7.795, 3.712, 14.74], [1.936, 0.956, 16.174], [1.616, 6.727, 21.753], [1.941, 1.475, 23.564], [9.636, 1.482, 23.503], [8.024, 9.89, 19.151], [0.502, 4.977, 22.036], [2.87, 8.2, 16.472], [7.195, 8.481, 23.565], [1.94, 4.975, 23.566], [0.427, 1.279, 19.831], [8.264, 4.328, 17.265], [2.842, 6.332, 14.744], [6.925, 0.976, 18.455], [0.505, 8.476, 22.034], [4.337, 6.732, 21.559], [3.234, 6.028, 17.974], [3.362, 8.375, 19.476], [5.404, 10.247, 17.842], [4.225, 10.104, 19.409], [8.535, 7.258, 17.954], [4.414, 6.8, 16.106], [0.506, 1.476, 22.033], [7.196, 1.479, 23.564], [5.744, 7.133, 17.641], [7.871, 1.418, 16.692], [7.426, 7.751, 16.388], [1.332, 1.688, 17.977], [1.941, 8.478, 23.565], [10.228, 8.53, 19.865], [6.865, 6.73, 21.755], [1.618, 10.228, 21.748], [6.48, 3.615, 16.389], [10.136, 0.302, 17.636], [8.329, 9.457, 16.073], [9.634, 4.982, 23.51], [4.334, 3.047, 19.405], [9.636, 8.479, 23.505], [8.342, 6.728, 23.138], [4.336, 3.235, 21.559], [9.589, 6.731, 21.549], [7.194, 4.98, 23.567], [3.086, 3.226, 23.143], [8.342, 10.228, 23.135], [5.753, 1.479, 22.043], [9.592, 10.231, 21.549], [3.088, 10.226, 23.14], [8.418, 6.432, 15.23], [9.39, 4.816, 15.628], [5.49, 1.364, 19.997], [8.231, 7.352, 19.813], [3.088, 6.726, 23.143], [5.754, 8.48, 22.042], [4.608, 6.836, 19.326], [2.628, 3.425, 18.355], [5.1, 4.877, 19.852], [9.107, 3.873, 19.197], [3.038, 1.109, 18.992], [0.406, 4.979, 19.766], [10.004, 0.803, 15.081], [6.47, 2.9, 13.613], [9.561, 2.026, 13.345], [4.353, 0.435, 15.784], [5.657, 2.712, 17.952], [6.766, 6.223, 13.464], [3.693, 4.303, 13.997], [1.65, 7.404, 15.529], [9.74, 10.242, 19.529], [5.518, 2.402, 15.09], [8.225, 2.161, 19.401], [5.208, 4.983, 15.891], [6.1, 8.195, 19.991], [10.252, 4.091, 13.816], [1.28, 0.178, 14.577], [0.996, 8.913, 14.653]]}, "structure_after_r2SCAN": {"cell_angstrom": [10.5, 10.5, 29.0], "elements": "O Si O O Si Si O O O O O Si O Si O Si O O Si O O O O Si Si O Si O Si O Si O O O Si Si O O Si O O O Si O Si O Si Si Si O O O Si Si O O O Si O O O O O O O Si O O O O O O O O O Hf Hf O O O O O O O O Hf O O O O O O O Hf O O O O O O Hf Hf O O O O Hf O Hf Hf O O O Hf Hf O O O O Hf O O O Hf O Hf O O O Hf Hf Hf O Hf O Hf O Hf Hf Hf Hf O O Hf O O O Ti Na Na O Na Na Ti Ti O O O O O Ti O", "tags": "100000110010011000101101101111001010101110010001001100001110001000001010212211122222122112221212211112211111122111121221112122222222221111221111111111111111111111", "positions_angstrom": [[8.365, 9.379, 9.843], [5.124, 1.172, 6.454], [5.323, 3.706, 8.792], [8.865, 1.651, 6.157], [7.66, 2.62, 6.676], [10.136, 1.412, 7.127], [7.648, 1.633, 12.552], [3.599, 0.335, 10.852], [8.237, 4.099, 6.424], [4.528, 6.225, 8.798], [10.02, 9.082, 11.973], [8.641, 9.618, 8.284], [7.549, 8.554, 5.433], [3.624, 1.005, 12.352], [3.123, 2.561, 12.199], [0.167, 6.698, 8.818], [8.772, 8.165, 7.582], [3.753, 8.69, 9.259], [2.835, 9.988, 9.676], [9.89, 0.076, 8.006], [9.899, 3.75, 10.981], [5.22, 1.196, 12.673], [0.75, 8.021, 8.022], [9.661, 7.536, 11.677], [0.331, 10.393, 11.368], [2.434, 0.303, 8.318], [7.278, 8.634, 10.782], [8.023, 7.51, 11.686], [2.438, 3.538, 11.107], [3.429, 4.412, 10.233], [5.025, 7.752, 8.843], [9.002, 6.321, 5.614], [6.251, 1.572, 10.377], [10.246, 2.674, 8.156], [9.107, 0.29, 16.209], [6.013, 2.256, 8.989], [0.833, 0.701, 12.649], [3.163, 4.462, 7.395], [10.452, 2.564, 9.882], [1.615, 4.61, 11.992], [6.619, 9.75, 11.71], [3.552, 1.296, 6.074], [1.809, 5.321, 7.093], [3.083, 0.258, 13.655], [9.44, 5.14, 6.642], [1.423, 5.681, 8.646], [2.34, 0.419, 6.708], [0.028, 4.651, 12.303], [8.935, 7.883, 5.974], [7.305, 10.165, 7.56], [1.419, 9.661, 10.4], [5.768, 4.201, 12.752], [4.047, 4.688, 8.787], [1.264, 8.144, 6.473], [5.156, 1.198, 8.092], [0.493, 4.634, 6.372], [6.174, 7.861, 9.944], [6.519, 0.845, 11.773], [10.035, 1.09, 10.487], [9.471, 5.82, 8.12], [0.996, 1.225, 6.303], [10.416, 8.448, 5.569], [10.098, 6.23, 12.52], [2.024, 6.709, 6.226], [6.22, 2.295, 5.964], [6.49, 9.203, 6.512], [7.465, 2.416, 8.28], [5.609, 8.139, 7.367], [10.245, 7.162, 10.24], [2.268, 9.375, 6.186], [1.558, 2.676, 10.065], [5.518, 10.246, 5.777], [4.404, 4.889, 23.394], [8.088, 5.282, 19.716], [6.888, 10.138, 21.627], [8.363, 3.138, 23.014], [1.498, 4.967, 17.991], [5.816, 7.69, 14.967], [0.202, 3.347, 17.469], [1.638, 3.135, 21.628], [4.406, 8.387, 23.391], [6.885, 3.139, 21.631], [9.61, 3.146, 21.426], [4.406, 1.388, 23.391], [0.59, 5.866, 16.323], [5.773, 4.889, 21.921], [4.363, 10.14, 21.434], [7.794, 3.678, 14.663], [1.969, 0.874, 16.083], [1.638, 6.635, 21.63], [1.964, 1.383, 23.441], [9.658, 1.39, 23.38], [8.033, 9.822, 19.017], [0.524, 4.885, 21.913], [2.826, 8.126, 16.389], [7.218, 8.389, 23.442], [1.963, 4.882, 23.443], [0.432, 1.204, 19.711], [8.268, 4.259, 17.185], [2.852, 6.298, 14.616], [6.939, 0.91, 18.322], [0.528, 8.384, 21.911], [4.359, 6.64, 21.436], [3.246, 5.941, 17.866], [3.397, 8.3, 19.353], [5.427, 10.169, 17.712], [4.249, 10.029, 19.289], [8.513, 7.186, 17.839], [4.406, 6.791, 15.988], [0.528, 1.384, 21.91], [7.218, 1.387, 23.441], [5.733, 7.094, 17.516], [7.892, 1.334, 16.566], [7.412, 7.714, 16.279], [1.35, 1.612, 17.882], [1.964, 8.386, 23.442], [10.23, 8.442, 19.734], [6.887, 6.638, 21.632], [1.64, 10.135, 21.625], [6.47, 3.606, 16.304], [10.158, 0.223, 17.513], [8.376, 9.379, 15.934], [9.656, 4.89, 23.387], [4.353, 2.97, 19.286], [9.658, 8.386, 23.382], [8.364, 6.636, 23.015], [4.358, 3.143, 21.436], [9.611, 6.639, 21.426], [7.216, 4.888, 23.444], [3.109, 3.134, 23.02], [8.364, 10.136, 23.012], [5.775, 1.387, 21.92], [9.614, 10.138, 21.426], [3.11, 10.134, 23.017], [8.393, 6.372, 15.144], [9.389, 4.779, 15.581], [5.512, 1.282, 19.867], [8.252, 7.26, 19.702], [3.11, 6.634, 23.02], [5.776, 8.388, 21.919], [4.623, 6.751, 19.203], [2.646, 3.335, 18.24], [5.126, 4.788, 19.725], [9.145, 3.772, 19.105], [3.043, 1.011, 18.873], [0.453, 4.891, 19.661], [10.036, 0.74, 14.971], [6.498, 2.881, 13.539], [9.591, 2.001, 13.279], [4.384, 0.415, 15.687], [5.655, 2.637, 17.822], [6.758, 6.179, 13.391], [3.754, 4.257, 13.952], [1.632, 7.332, 15.411], [9.745, 10.154, 19.403], [5.509, 2.402, 14.996], [8.24, 2.075, 19.281], [5.21, 4.97, 15.788], [6.139, 8.09, 19.866], [10.246, 4.061, 13.769], [1.306, 0.109, 14.507], [0.998, 8.844, 14.528]]}, "run_times": ["melt and quench of 2 cells with the learned potential PET-MAD, 64 runs (162 atoms): 1,758 to 5,861 s each on 4 vCPUs (AMD EPYC, Intel Xeon).", "r²SCAN relaxation, 127 runs (162 atoms): 90 to 885 s each on 16 vCPUs (AMD EPYC, Intel Xeon).", "HSE06 single point, 4 runs (162 atoms): 445 to 780 s each on 16 vCPUs (AMD EPYC, Intel Xeon)."]}